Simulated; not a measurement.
{"formula": "ZrTeSe", "space_group": "P6_3mc", "property": "relaxed structure and formation energy", "method": {"name": "r²SCAN+rVV10", "program": "dft", "known_error": "On layered crystals in our tests, it missed measured formation enthalpies by 0.08 eV per atom and volumes by 1.9% on average. Its competing phases and elements may have used any of our builds. Put on one zero, their energies agreed within 0.13 meV per atom in nine of ten, but about one magnetic run in fifty ended in another state."}, "notes": ["The hull is built from a list of measured and predicted phases of these elements, in the same method. Most of those were relaxed by a learned potential and then loosely by DFT, which in a few left the potential's cell as it was.", "In our tests the cohesive energies of 22 transition metals missed by 0.4 eV per atom on average, and a compound carries its elements' errors in proportion.", "The formation energy is relative to ω-Zr (lower in r²SCAN+rVV10 than its usual form), trigonal Te and trigonal Se."], "caution": "Some of these results are doubtful; see the notes after them.", "structure": {"cell": {"a": 3.897, "c": 13.225}, "sites": [["Zr", "2b", "1/3", "2/3", 0], ["Te", "2b", "1/3", "2/3", 0.36], ["Se", "2a", 0, 0, 0.111]], "relaxed_in": "r²SCAN+rVV10", "before_relaxation": {"source": "a calculated one from the Open Quantum Materials Database", "space_group": "Cmc2_1", "cell": {"a": 3.879, "b": 6.717, "c": 13.763}, "sites": [["Zr", "4a", 0, 0.2212, 0], ["Te", "4a", 0, 0.1124, 0.3621], ["Se", "4a", 0, 0.4457, 0.6094]]}}, "values": {"formation_energy_eV_per_atom": -1.301, "energy_above_hull_meV_per_atom": 12, "cohesive_energy_eV_per_atom": 5.03, "band_gap_eV": 0.0, "states_at_fermi_level_per_eV_per_atom": 0.06, "unenhanced_sommerfeld_coefficient_mJ_per_K2_per_mol_of_atoms": 0.13, "density_g_per_cm3": 5.69, "volume_Å3_per_atom": 28.99, "magnetic_order": "none", "formation_energy_with_spin_orbit_eV_per_atom": -1.299, "band_gap_with_spin_orbit_eV": 0.0, "states_at_fermi_level_with_spin_orbit_per_eV_per_atom": null, "dimensions_of_bonding": 2, "is_polar": true, "nearest_neighbours_Å": {"Zr–Se": 2.69, "Zr–Te": 2.91}, "neighbours": {"Zr": "3 Se at 2.69 Å and 3 Te at 2.91 Å [ZrSe₃Te₃ octahedron, angles 84 to 93°]", "Te": "3 Zr at 2.91 Å", "Se": "3 Zr at 2.69 Å"}, "shortest_distances_of_other_pairs_Å": {"Zr–Zr": 3.9}, "lowest_mixture_of_other_formulas": [{"formula": "ZrSe2", "space_group": "P-3m1", "share_of_atoms": 0.5, "formation_energy_eV_per_atom": -1.57, "structure_is_from": "the Materials Project"}, {"formula": "ZrTe2", "space_group": "P-3m1", "share_of_atoms": 0.5, "formation_energy_eV_per_atom": -1.057, "structure_is_from": "the Materials Project"}], "energy_above_that_mixture_meV_per_atom": 12}, "notes_on_the_results": {"notes": ["DFT reaches this structure both by itself and after a learned potential has taken the relaxation's first steps. No distortion of lower symmetry was looked for, except any that an order of spins or orbitals brings, so the crystal may be unstable against one.", "The values with spin–orbit coupling rest on a further run, with no atom moved. All the others leave it out. The states vary steeply with energy near the Fermi level, so their average can be far from the density at that level itself.", "The states at the Fermi level are averaged over about 0.1 eV. Its bands overlap so little that this average may be what gives it most of them, so they and the Sommerfeld coefficient are only rough.", "The crystal's relaxation began in space group Cmc2_1 with 6 atoms in the primitive cell, and ended within 0.03 Å of the higher symmetry of space group P6_3mc.", "Through its 3 Te and 3 Se, Zr shares edges with 6 Zr.", "The strongest bonds, judged by their lengths, form layers, and the shortest contact between those is Te–Se at 3.99 Å.", "Another structure of this formula, one built by analogy with a form of TiTeSe, in space group P3m1, lies 9 meV per atom below the crystal. That structure has a formation energy of −1.311 eV per atom and 28.4 Å³ per atom, and is listed with 3 atoms in its primitive cell. On its own mesh of k-points, that structure's gap is zero in r²SCAN+rVV10.", "No lower state came from starting with parallel spins.", "Any gap is under 0.05 eV, as the valence and conduction bands touch or nearly do. They are at most 0.02 eV apart.", "With spin–orbit coupling it has no gap, as the valence and conduction bands overlap by at least 0.23 eV.", "Its bands, in r²SCAN+rVV10, touch or overlap only slightly, and that functional can close a real gap."]}, "run_times": {"relaxation_and_ground_state": ["The learned potential PET-MAD, first guess at the structure, which DFT may not use (6 atoms): 15 s on 4 vCPUs (AMD EPYC).", "r²SCAN+rVV10 single point, 5 runs (6 atoms): from 13 s (192 k-points, light settings) to 25 s (192 k-points, spin-polarised, light settings) on 4 vCPUs (Intel Xeon), summing to 1.7 min.", "r²SCAN+rVV10 relaxation, 3 runs (6 atoms): from 16 s (300 k-points, 5 steps) to 26 s (588 k-points, 4 steps) on 16 vCPUs, summing to 62 s.", "r²SCAN+rVV10 relaxation, 2 runs (6 atoms, 96 k-points, 5 steps): 26 to 28 s each on 4 vCPUs (Intel Xeon).", "r²SCAN+rVV10 single point with band energies, 2 runs (6 atoms, 300 k-points): 7 s (bands at 277 k-points) and 11 s (bands at 748 k-points) on 16 vCPUs (AMD EPYC).", "r²SCAN+rVV10 single point with band energies (6 atoms, 300 k-points, bands at 23 k-points): 16 s on 4 vCPUs (Intel Xeon).", "r²SCAN+rVV10 single point with density of states (6 atoms, 128 k-points, 1,024-point k-mesh for the density of states): 24 s on 16 vCPUs (Intel Xeon).", "r²SCAN+rVV10+SOC single point with density of states (6 atoms, 128 k-points, 1,024-point k-mesh for the density of states): 15 s on 16 vCPUs (AMD EPYC).", "r²SCAN+rVV10+SOC single point with band energies (6 atoms, 128 k-points, bands at 11 k-points): 12 s on 16 vCPUs (Intel Xeon).", "Together these used 47 vCPU-minutes."]}}